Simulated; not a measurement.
{"formula": "TiRhPdIn", "space_group": "I-4m2", "property": "optical response and colour of a metal", "method": {"name": "r²SCAN", "program": "dft", "known_error": "In our tests on 21 metals, its reflectance near 633 nm missed the measured one by 4 percentage points in the median, but by 19 to 28 in copper, TiN and AuAl₂, and in an earlier test by 38 in VN."}, "notes": ["The spectrum is that of independent particles, without local fields or spin–orbit coupling. The free electrons' damping isn't calculated, but taken as 0.1 eV. The transitions between bands are smeared by 0.1 eV, and their lifetimes, which would smooth peaks and dips, are left out.", "A reflectance is a flat surface's at normal incidence, and the colour is that of its mirror reflection in daylight. They and ε are means over polarisations. The film is free-standing and has that mean ε, and the sunlight is AM1.5G. The sphere is far smaller than the wavelength, and a value for a range is a mean over photon energy. The dip is the lowest clear local minimum from 390 to 750 nm, and its place is only rough.", "The lowest plasmon is taken as the first energy at which ε₁ rises through zero with an ε₂ under 2, or under 5 if that zero is sharp. The strongest peak of energy loss can lie far higher. Over 8 eV ε₁ often grazes zero, so the plasmon can be many eV wide, and another zero could have counted. Its energy hasn't been tested against measurement."], "values": {"unscreened_plasma_energy_of_free_electrons_eV": 1.79, "least_unscreened_plasma_energy_over_polarisations_eV": 1.5, "polarisation_of_plasmon_and_onset": "along c", "lowest_plasmon_eV": 12.02, "interband_onset_eV": null, "reflectance_percent": {"450 nm": 55, "550 nm": 52, "633 nm": 52, "650 nm": 52}, "permittivity_at_633_nm": {"ε1": 9.5, "ε2": 24}, "dip_in_reflectance": {"wavelength_nm": 510, "reflectance_percent": 49}, "interband_ε2": {"0.5 eV": 49, "0.75 eV": 36, "1 eV": 31, "1.25 eV": 27, "1.5 eV": 24, "2 eV": 24, "3 eV": 20, "5 eV": 8.3}, "colour_CIELAB": {"L*": 77, "a*": 3, "b*": -2, "C*": 4}, "sunlight_absorbed_by_an_opaque_piece_percent": 46, "daylight_through_a_10_nm_film_percent": 20, "width_of_hyperbolic_range_eV": 0.0, "absorption_of_a_small_sphere_in_water_um2_per_um3": {"400 to 700 nm": 9.9, "700 to 1350 nm": 4.2}, "mean_interband_ε2_from_800_to_2500_nm": 32}, "structure": {"cell": {"a": 4.136, "c": 7.397}, "sites": [["Ti", "2a", 0, 0, 0], ["Rh", "2c", 0, 0.5, 0.25], ["Pd", "2d", 0, 0.5, 0.75], ["In", "2b", 0, 0, 0.5]], "relaxed_in": "r²SCAN", "starting_structure": "a calculated one from the Alexandria database"}, "ground_state": {"method": "r²SCAN", "program": "dft", "energy_above_hull_meV_per_atom": 23, "magnetic_order": "none"}, "notes_on_the_results": {"notes": ["The free electrons' plasma energy is 1.79 eV (1.5 across c and 2.3 along c). The plasmon is given for light polarised along c, where the crystal conducts best. That polarisation's ε₁ first rises through zero at 0.14 eV, but with an ε₂ of 235 that is too damped to count as a plasmon. The lowest zero that is sharp, or has little loss, is the plasmon at 12.02 eV.", "Up to 8 eV, the mean ε₂ of the transitions between bands has a local peak of 25 at 2.8 eV. For light polarised along c, the ε₂ of the transitions between bands is already over 1 at 0.3 eV, the lowest energy that is looked at, so no onset is given. A clear window, in which it stays under 1 just above the plasmon, is looked for only where the plasmon lies under 5 eV.", "At 633 nm, depending on the polarisation, it reflects 55% across c and 47% along c, a contrast of 9 points by the unrounded values.", "The absorption of a small sphere of it in water has no strong, clear peak between 0.5 and 5 eV, but rises to 65 μm² per μm³ by 5 eV. The sphere's plasmon needs ε₁ near −3.5 and a small ε₂.", "From 0.3 eV, the lowest energy that is looked at, to 0.69 eV, ε₁ is negative for one polarisation and positive for another, and that is the widest of several such stretches. But to count as hyperbolic it has to be larger in size than ε₂ in both, and no such range is 0.05 eV wide. Within that stretch it comes nearest at 0.52 eV, where ε is 26 + 43i across c and −24 + 60i along c."]}, "run_times": {"this_property": ["r²SCAN single point with independent-particle optics (4 atoms, 972 k-points, 486-point k-mesh for the optics, 66 bands, k·p interpolation between the k-points): 38 s on 4 vCPUs (AMD EPYC)."]}}